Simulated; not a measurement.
{"formula": "MgHgCd2Se4", "space_group": "I-42m", "property": "surface energy and band edges", "of": {"face": "(1 0 1)", "termination": "half a plane of Hg, with Se at 0.73 Å beneath it as cut"}, "method": {"name": "r²SCAN+rVV10 on a slab, with HSE06 for the band edges that are marked so", "program": "dft", "known_error": "In our tests on ten faces, ionisation energies were on average 0.4 eV off in HSE06 and 0.8 in r²SCAN, and up to 1.1 and 1.7 too low (MgO), and seven faces' affinities 0.3 and 0.4 eV off on average, and up to 0.9 and 1.2; the surface energy is untested."}, "notes": ["The band edges are the crystal's own, and leave out the face's states in the gap.", "The cut leaves half of one plane on each side, and a face that ends in a whole plane can have very different values.", "The cut breaks 4.9 Cd–Se (2.64 Å) and 4.9 Hg–Se (2.67 Å) bonds per nm², for the two new faces together.", "The slab is bare and stoichiometric. A learned potential (PET-OMat) chose its cut and starting positions, from which r²SCAN+rVV10 relaxed it, with its middle held. A reconstruction may have been missed.", "The remaining notes are on the crystal's structure and ground state.", "Without spin–orbit coupling, a narrow gap in r²SCAN+rVV10 of a compound of Sb, Te, Hg or Tl can be too wide as well as too narrow.", "With spin–orbit coupling a gap in r²SCAN+rVV10 is usually too narrow, so it needn't be nearer the real one than the gap without."], "caution": "Some of these results are doubtful; see the notes after them.", "structure": {"cell": {"a": 6.058, "c": 12.167}, "sites": [["Mg", "2a", 0, 0, 0], ["Hg", "2b", 0, 0, 0.5], ["Cd", "4d", 0, 0.5, 0.25], ["Se", "8i", 0.2424, 0.2424, 0.1233]], "relaxed_in": "r²SCAN+rVV10", "starting_structure": "a calculated one from the Alexandria database", "slab": {"atoms": 64, "thickness_A": 21.7, "surface_cell": {"a": 6.06, "b": 13.59, "gamma": 90.0}}}, "values": {"surface_energy_J_per_m2": 0.6, "ionisation_energy_eV": 6.36, "electron_affinity_eV": 5.25, "ionisation_energy_hse06_eV": 6.66, "electron_affinity_hse06_eV": 5.05, "gap_at_face_eV": 0.35, "filled_surface_states_above_valence_top_eV": 0.76, "tensile_surface_stress_averaged_over_directions_N_per_m": 0.1, "outer_atoms_move_out_from_slab_middle_A": {"Hg": -1.2}}, "ground_state": {"method": "r²SCAN+rVV10", "program": "dft", "energy_above_hull_meV_per_atom": 18, "magnetic_order": "none"}, "notes_on_the_results": {"notes": ["Relaxing moves Hg atoms by up to 1.3 Å, so the values are of a face that has rearranged, and may no longer end as it was cut.", "The values leave out spin–orbit coupling, which takes the crystal's gap from 1.11 to 1.01 eV, and can move both band edges."]}, "run_times": {"this_property": ["The learned potential PET-OMat, first guess at the structure, which DFT may not use (8 atoms): 13 s on 4 vCPUs (AMD EPYC).", "The learned potential PET-OMat, screening and relaxations of candidate slabs, 4 runs (at most 128 atoms): from 36 s (1 face) to 5.7 min (13 faces) on 16 vCPUs, summing to 8.4 min.", "r²SCAN+rVV10 single point, 9 runs: from 6 s (8 atoms, 4×4×4 k-mesh) to 3.1 min (48 atoms, 15 k-points, cell with vacuum) on 4 vCPUs, summing to 10 min.", "r²SCAN+rVV10 single point, 4 runs (cell with vacuum): from 31 s (40 atoms, 9 k-points) to 2.0 min (64 atoms, 15 k-points) on 16 vCPUs, summing to 4.3 min.", "r²SCAN+rVV10 relaxation in a fixed cell, 2 runs (9 k-points, cell with vacuum): 89 s (24 atoms, 4 steps) and 2.0 min (40 atoms, 5 steps) on 4 vCPUs (Intel Xeon 6975P-C).", "r²SCAN+rVV10 relaxation in a fixed cell, 4 runs (cell with vacuum): from 16 s (32 atoms, 9 k-points, 2 steps) to 3.2 min (64 atoms, 8 k-points, 6 steps) on 16 vCPUs (AMD EPYC), summing to 5.4 min.", "r²SCAN+rVV10 single point with band energies, 3 runs: from 6 s (8 atoms, 32 k-points, bands at 1 k-point) to 1.9 min (40 atoms, 9 k-points, bands at 13 k-points, cell with vacuum) on 4 vCPUs, summing to 2.2 min.", "r²SCAN+rVV10 single point with band energies, 2 runs (cell with vacuum): 51 s (32 atoms, 16 k-points, bands at 16 k-points) and 4.1 min (64 atoms, 15 k-points, bands at 14 k-points) on 16 vCPUs (AMD EPYC).", "HSE06 single point (8 atoms, 75 k-points): 27 s on 16 vCPUs (AMD EPYC).", "HSE06 single point, 2 runs (24 atoms, 4 k-points, cell with vacuum): 4.7 to 8.3 min each on 16 vCPUs (AMD EPYC).", "HSE06 single point (48 atoms, 6 k-points, cell with vacuum): 3.6 h on 32 vCPUs (AMD EPYC).", "Together these used 126 vCPU-hours.", "These runs were for 3 cuts of its faces together."]}}